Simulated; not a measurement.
{"material": "amorphous SiO₂/largely crystalline HfO₂ with an oxide layer of 75% Dy and 25% Ta", "family": "dipole layers between amorphous silica and largely crystalline hafnia", "design": {"dopant": "Dy", "codopant": "Ta", "share": 25}, "added_cations_1e14_per_cm2": {"Dy": 5.44, "Ta": 1.81}, "method": "Learned potentials made this structure. NEP89 quenched the two films, and PET-MAD relaxed them, and then, with every mass set to 25 u, melted the middle of the stack at 5000 K, held it at 3200 K for 4.5 ps, cooled it to 1400 K in 9 ps and then to 100 K, and relaxed it. r²SCAN in our DFT code at 500 eV (PAW, Γ point, dipole correction) then relaxed it for up to 12 steps, towards 0.12 eV/Å. Atoms tagged 0 stayed where the potentials put them, and those tagged 2 moved as one body. The undoped stacks' and crystalline oxides' values were calculated beforehand in our DFT code, with the same PAW files. A threshold shift is the vacuum step of a blank, which is the same stack with a layer of HfO₂, less this stack's. The learned potential is poor for open 4f shells, so it melted Y in place of Dy, and only the DFT relaxation tells the two apart. There Dy is trivalent, with its 4f electrons held in the core, so their levels are left out of the gap.", "check_against_measurements": "This method missed its check: for six elements, differences between mean shifts were 0.32 V off, where 0.25 was allowed and predicting no change gives 0.44. That supports a large change's direction, and not its size. The other quantities are unchecked. Measured with Dy alone, in other stacks: about −0.25 V from a 1 nm cap, of which an unknown share reached the interface (Van Elshocht et al., Journal of Vacuum Science and Technology B 27, 209, 2009).", "limits": "There is no silicon channel, gate metal or fixed charge, and the layer was put at the interface by hand. The potentials have no explicit long-range electrostatics. PET-MAD's energies favour large dipoles more than r²SCAN's do, so it probably exaggerates differences between layers. The slab's free faces can set its gap. The melt's height is fixed by an assumed volume for each oxide, which the added thickness mostly repeats.", "note": "This is one small glass. Its step scatters from glass to glass by 0.6 to 1.2 V, depending on the layer, so only the mean of many is a prediction. A state's shares are as our DFT code divides it among the atoms, and another division would give other shares.", "caution": "Some of these results are doubtful; see the notes after them.", "zero_of_the_shifts": "The blank only adds HfO₂ to HfO₂, which should shift nothing, yet its vacuum step lies 0.26 ± 0.05 V from that of the stack with no layer, for an unknown cause. So the zero of these shifts is unsure by about that much, and those from the blank were mostly more negative than the measured ones.", "threshold_shift_of_all_cells_V": {"mean": -0.302, "standard_error": 0.072, "cells": 127, "mean_from_the_stack_with_no_layer": -0.039}, "r2SCAN": {"vacuum_step_hafnia_less_silica_eV": -1.806, "slab_gap_eV": 4.011, "highest_filled_state_shares": {"Si": 0.01, "O": 0.95, "Hf": 0.01, "Dy": 0.03, "Ta": 0.01}, "lowest_empty_state_shares": {"Si": 0.0, "O": 0.39, "Hf": 0.6, "Dy": 0.0, "Ta": 0.0}, "threshold_shift_V": 0.011, "largest_force_left_eV_per_angstrom": 0.056, "dopants": {"Dy": {"effective_coordination_number": 5.4, "oxygen_bond_angstrom": 2.274, "share_of_its_oxygens_on_Si": 0.36, "share_of_its_oxygens_on_Hf": 0.64}, "Ta": {"effective_coordination_number": 4.68, "oxygen_bond_angstrom": 1.918, "share_of_its_oxygens_on_Si": 0.1, "share_of_its_oxygens_on_Hf": 0.7}}, "Si_O_Si_bridges": 43, "oxygens_on_one_Si": 10, "O_O_bonds": 0}, "structure_from_the_learned_potentials": {"cell_angstrom": [10.5, 10.5, 29.0], "elements": "Si O O Si O O Si O O O O O O O O O O O Si Si O Si O O O O Si Si O O Si O O Si Si O Si O Si Si O O O O Si Si O O O O O O O Si Si O O O Si Si Si O O Si O O O Si O O O Si O O O O Hf O O O O Hf O O O O Hf O O O O O O Hf O Hf O O Hf O O O O Hf Hf Hf Hf Hf O Hf Hf Hf Hf O Hf Hf Hf O Hf O O O O Hf O Hf O O O O O O O O O O Hf O O Hf O Hf O O O O O Dy O Dy O Ta Dy O O O O Dy O O O O Ta Dy O Dy", "tags": "0010011010001101100100001001101110110010011110000110110111001001011101011112112111121122221212222122122211212111212211221112211122121222112221121111111111111111111111", "positions_angstrom": [[9.808, 4.388, 5.921], [6.827, 3.411, 7.714], [9.628, 6.628, 12.115], [0.954, 9.727, 6.368], [6.502, 7.398, 5.372], [4.855, 6.781, 9.834], [2.974, 4.492, 9.094], [2.878, 5.903, 8.276], [8.41, 7.425, 9.738], [0.759, 0.532, 5.382], [5.803, 4.938, 5.924], [9.678, 7.114, 7.376], [5.247, 3.212, 12.546], [5.515, 9.587, 10.199], [9.866, 4.404, 7.535], [3.293, 8.523, 9.03], [9.953, 3.075, 13.033], [4.779, 7.23, 7.209], [6.358, 0.833, 6.356], [9.364, 2.568, 11.548], [8.28, 4.0, 5.526], [10.03, 7.358, 5.813], [0.396, 3.266, 5.428], [7.738, 0.859, 7.255], [6.107, 4.638, 10.128], [0.888, 8.255, 5.687], [6.811, 3.658, 6.118], [9.774, 7.19, 10.611], [3.346, 9.68, 11.489], [4.859, 0.7, 7.072], [10.471, 4.441, 9.094], [4.984, 5.958, 12.34], [5.831, 0.788, 12.172], [3.263, 0.778, 7.506], [5.827, 3.464, 9.018], [3.418, 4.775, 10.63], [3.914, 7.117, 8.552], [10.159, 9.804, 7.39], [6.283, 9.796, 11.62], [6.037, 6.415, 6.567], [4.265, 3.652, 8.533], [2.814, 6.023, 14.32], [5.967, 2.167, 9.994], [1.497, 3.859, 9.001], [4.892, 5.498, 10.829], [0.844, 1.93, 6.233], [7.196, 6.24, 7.726], [6.655, 10.052, 5.375], [10.175, 5.834, 5.246], [1.867, 1.95, 12.713], [0.013, 5.967, 9.773], [2.39, 1.992, 6.796], [10.255, 8.79, 10.79], [3.861, 9.737, 9.972], [7.415, 8.677, 5.769], [9.902, 1.02, 11.481], [9.72, 3.471, 10.22], [3.388, 0.599, 9.142], [9.21, 0.554, 7.902], [8.287, 7.394, 8.144], [0.634, 2.03, 13.718], [6.299, 2.237, 5.511], [8.869, 8.301, 5.125], [9.302, 10.142, 10.844], [10.222, 1.77, 7.432], [7.774, 2.627, 11.838], [7.879, 9.755, 11.488], [6.188, 2.327, 11.623], [7.6, 8.695, 7.412], [8.913, 0.23, 9.405], [2.43, 9.941, 7.036], [9.463, 7.134, 13.671], [6.394, 2.706, 19.08], [4.547, 8.259, 17.883], [6.403, 5.582, 20.269], [6.292, 9.119, 23.864], [6.509, 4.216, 17.699], [6.407, 4.197, 15.718], [2.794, 9.122, 23.866], [9.656, 2.748, 19.59], [6.797, 8.094, 19.275], [2.876, 4.292, 18.531], [8.482, 3.234, 17.11], [4.539, 6.717, 21.861], [2.746, 4.452, 16.421], [3.859, 2.593, 17.793], [4.537, 2.719, 23.438], [9.79, 6.68, 23.823], [1.041, 9.441, 22.052], [2.791, 3.867, 23.875], [9.792, 7.983, 19.375], [6.288, 1.426, 23.808], [2.42, 8.199, 19.452], [2.791, 0.056, 22.332], [1.033, 1.471, 21.853], [6.293, 0.057, 22.336], [4.537, 1.466, 21.852], [1.984, 8.019, 16.622], [9.792, 0.061, 22.338], [9.792, 9.124, 23.87], [9.842, 5.491, 20.128], [4.542, 9.439, 22.047], [8.041, 1.47, 21.856], [4.542, 7.973, 23.442], [1.083, 1.653, 19.722], [7.97, 1.56, 19.761], [1.038, 2.719, 23.443], [6.918, 8.003, 14.548], [6.286, 3.868, 23.865], [1.078, 6.824, 19.786], [8.038, 6.622, 19.775], [9.923, 4.244, 18.111], [8.044, 7.973, 23.443], [8.05, 5.485, 18.118], [6.289, 5.307, 22.342], [2.79, 5.308, 22.348], [2.862, 9.414, 17.879], [5.358, 6.861, 14.717], [1.042, 7.975, 23.447], [9.789, 1.428, 23.813], [1.205, 5.652, 18.154], [2.792, 2.876, 20.042], [8.053, 0.131, 18.27], [9.791, 5.31, 22.349], [8.044, 6.719, 21.86], [1.559, 6.112, 15.877], [9.728, 0.3, 20.244], [6.229, 0.376, 20.204], [8.042, 4.193, 22.055], [8.045, 9.442, 22.05], [2.766, 5.611, 20.198], [2.791, 6.68, 23.819], [4.743, 5.15, 18.234], [2.787, 1.426, 23.803], [1.04, 4.194, 22.06], [6.294, 6.677, 23.813], [6.171, 9.495, 17.98], [2.822, 0.358, 20.103], [4.536, 4.19, 22.05], [8.039, 2.721, 23.442], [9.788, 3.87, 23.875], [4.448, 1.562, 19.615], [1.163, 2.953, 18.037], [1.037, 6.722, 21.865], [4.581, 0.212, 18.096], [5.9, 8.832, 12.899], [1.034, 2.785, 15.126], [8.664, 4.088, 15.079], [0.919, 10.492, 18.437], [4.666, 4.65, 14.26], [2.865, 9.502, 14.115], [9.729, 9.644, 18.435], [3.556, 0.787, 13.073], [6.729, 9.085, 16.155], [0.383, 7.181, 14.448], [10.273, 5.019, 16.166], [8.791, 8.583, 13.815], [4.652, 6.906, 19.603], [10.49, 0.649, 14.179], [9.82, 9.115, 16.725], [3.839, 2.362, 14.841], [2.339, 0.489, 16.444], [2.608, 2.361, 16.203], [0.836, 9.428, 15.057], [8.276, 6.203, 14.357], [3.824, 7.735, 13.298]]}, "structure_after_r2SCAN": {"cell_angstrom": [10.5, 10.5, 29.0], "elements": "Si O O Si O O Si O O O O O O O O O O O Si Si O Si O O O O Si Si O O Si O O Si Si O Si O Si Si O O O O Si Si O O O O O O O Si Si O O O Si Si Si O O Si O O O Si O O O Si O O O O Hf O O O O Hf O O O O Hf O O O O O O Hf O Hf O O Hf O O O O Hf Hf Hf Hf Hf O Hf Hf Hf Hf O Hf Hf Hf O Hf O O O O Hf O Hf O O O O O O O O O O Hf O O Hf O Hf O O O O O Dy O Dy O Ta Dy O O O O Dy O O O O Ta Dy O Dy", "tags": "0010011010001101100100001001101110110010011110000110110111001001011101011112112111121122221212222122122211212111212211221112211122121222112221121111111111111111111111", "positions_angstrom": [[9.808, 4.388, 5.921], [6.827, 3.411, 7.714], [9.687, 6.616, 12.044], [0.954, 9.727, 6.368], [6.502, 7.398, 5.372], [4.859, 6.795, 9.83], [2.986, 4.498, 9.103], [2.878, 5.903, 8.276], [8.426, 7.416, 9.735], [0.759, 0.532, 5.382], [5.803, 4.938, 5.924], [9.678, 7.114, 7.376], [5.302, 3.252, 12.468], [5.556, 9.617, 10.114], [9.866, 4.404, 7.535], [3.299, 8.531, 9.008], [10.027, 3.12, 12.944], [4.779, 7.23, 7.209], [6.358, 0.833, 6.356], [9.403, 2.575, 11.494], [8.28, 4.0, 5.526], [10.03, 7.358, 5.813], [0.396, 3.266, 5.428], [7.738, 0.859, 7.255], [6.139, 4.651, 10.084], [0.888, 8.255, 5.687], [6.811, 3.658, 6.118], [9.82, 7.195, 10.552], [3.418, 9.666, 11.452], [4.859, 0.7, 7.072], [10.496, 4.448, 9.068], [5.104, 5.978, 12.304], [5.884, 0.805, 12.112], [3.263, 0.778, 7.506], [5.83, 3.468, 9.0], [3.454, 4.792, 10.631], [3.914, 7.117, 8.552], [10.159, 9.804, 7.39], [6.329, 9.823, 11.53], [6.037, 6.415, 6.567], [4.265, 3.652, 8.533], [2.902, 6.098, 14.108], [6.0, 2.169, 9.958], [1.517, 3.853, 9.0], [4.94, 5.502, 10.809], [0.844, 1.93, 6.233], [7.196, 6.24, 7.726], [6.655, 10.052, 5.375], [10.175, 5.834, 5.246], [1.916, 1.917, 12.592], [0.061, 5.979, 9.717], [2.39, 1.992, 6.796], [10.301, 8.797, 10.728], [3.896, 9.742, 9.926], [7.415, 8.677, 5.769], [9.944, 1.026, 11.452], [9.731, 3.48, 10.174], [3.391, 0.611, 9.138], [9.21, 0.554, 7.902], [8.287, 7.394, 8.144], [0.707, 2.073, 13.614], [6.299, 2.237, 5.511], [8.869, 8.301, 5.125], [9.347, 10.147, 10.816], [10.222, 1.77, 7.432], [7.822, 2.63, 11.807], [7.92, 9.751, 11.43], [6.238, 2.347, 11.577], [7.6, 8.695, 7.412], [8.914, 0.253, 9.401], [2.43, 9.941, 7.036], [9.537, 7.174, 13.574], [6.547, 2.86, 18.888], [4.758, 8.403, 17.624], [6.617, 5.721, 19.98], [6.498, 9.281, 23.593], [6.701, 4.385, 17.535], [6.556, 4.292, 15.572], [3.0, 9.283, 23.595], [9.867, 2.9, 19.382], [7.005, 8.246, 19.014], [3.068, 4.434, 18.297], [8.616, 3.34, 16.994], [4.745, 6.878, 21.59], [2.937, 4.557, 16.178], [4.029, 2.716, 17.568], [4.743, 2.88, 23.167], [9.996, 6.842, 23.552], [1.247, 9.602, 21.782], [2.997, 4.028, 23.604], [10.001, 8.142, 19.199], [6.494, 1.587, 23.538], [2.632, 8.339, 19.198], [2.997, 0.218, 22.061], [1.239, 1.632, 21.582], [6.499, 0.218, 22.065], [4.743, 1.627, 21.581], [2.134, 8.097, 16.408], [9.998, 0.222, 22.068], [9.998, 9.285, 23.599], [10.044, 5.634, 19.854], [4.748, 9.6, 21.776], [8.247, 1.631, 21.585], [4.748, 8.134, 23.171], [1.284, 1.779, 19.469], [8.17, 1.729, 19.482], [1.244, 2.88, 23.172], [7.001, 8.069, 14.422], [6.492, 4.029, 23.594], [1.285, 6.978, 19.528], [8.248, 6.791, 19.508], [10.103, 4.387, 17.916], [8.25, 8.134, 23.172], [8.256, 5.676, 17.841], [6.495, 5.468, 22.07], [2.995, 5.469, 22.077], [3.059, 9.508, 17.593], [5.441, 6.952, 14.663], [1.247, 8.136, 23.176], [9.995, 1.589, 23.542], [1.389, 5.773, 17.91], [2.981, 3.028, 19.806], [8.26, 0.295, 18.007], [9.997, 5.472, 22.078], [8.25, 6.88, 21.589], [1.684, 6.187, 15.674], [9.917, 0.455, 19.986], [6.439, 0.507, 19.923], [8.248, 4.354, 21.784], [8.251, 9.603, 21.779], [2.966, 5.767, 19.939], [2.997, 6.841, 23.548], [4.907, 5.3, 17.998], [2.993, 1.587, 23.532], [1.246, 4.355, 21.79], [6.5, 6.838, 23.542], [6.358, 9.678, 17.764], [3.007, 0.507, 19.863], [4.742, 4.351, 21.779], [8.245, 2.882, 23.171], [9.994, 4.031, 23.604], [4.642, 1.706, 19.363], [1.349, 3.072, 17.796], [1.243, 6.883, 21.594], [4.75, 0.354, 17.851], [5.957, 8.853, 12.797], [1.176, 2.874, 14.965], [8.76, 4.137, 14.924], [1.102, 10.606, 18.192], [4.744, 4.726, 14.189], [2.944, 9.555, 14.014], [9.913, 9.776, 18.212], [3.648, 0.827, 13.001], [6.872, 9.269, 15.933], [0.478, 7.24, 14.302], [10.417, 5.07, 15.957], [8.899, 8.636, 13.683], [4.855, 7.051, 19.339], [10.513, 0.743, 14.142], [9.961, 9.127, 16.543], [3.966, 2.432, 14.667], [2.489, 0.579, 16.213], [2.743, 2.446, 16.029], [0.906, 9.469, 14.865], [8.364, 6.262, 14.288], [3.915, 7.803, 13.173]]}, "notes_on_the_results": {"known_limit": "Where our DFT code holds a lanthanide's 4f shell in the core, it uses pslibrary's PAW files with an added f projector. That projector was set by agreement with VASP, so a repeat in VASP isn't wholly independent. "}, "run_times": ["melt and quench of 2 cells with the learned potential PET-MAD, 64 runs (166 atoms): 2,088 to 6,981 s each on 4 vCPUs (AMD EPYC, Intel Xeon).", "r²SCAN relaxation in our DFT code, 127 runs (166 atoms): 126 to 1,321 s each on 16 vCPUs (AMD EPYC, Intel Xeon).", "HSE06 single point in our DFT code, 4 runs (166 atoms): 553 to 970 s each on 16 vCPUs (AMD EPYC, Intel Xeon)."]}